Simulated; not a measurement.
{"formula": "Ca4Rh9Ga5", "space_group": "R-3m", "property": "electric field gradients and quadrupole couplings", "method": {"name": "r²SCAN", "program": "dft", "known_error": "In our tests on 74 crystals, 83 quadrupole couplings of various elements lay typically 10% from the measured ones, and within 25% four times in five, though small ones can be far off."}, "notes": ["The gradients are for atoms at rest. Vzz is the tensor's principal value of largest size. A coupling is the size of eQVzz/h, for the isotope's tabulated quadrupole moment Q (Stone, IAEA, INDC(NDS)-0833, 2021). A site's number counts its element's sites in the structure's order."], "values": {"sites": {"Ca1": {"Vzz_1e21_V_per_m2": 0.56, "asymmetry": 0.0, "isotope": "43Ca", "quadrupole_coupling_size_MHz": 0.549, "highest_NQR_line_MHz": 0.118}, "Ca2": {"Vzz_1e21_V_per_m2": 1.29, "asymmetry": 0.0, "isotope": "43Ca", "quadrupole_coupling_size_MHz": 1.28, "highest_NQR_line_MHz": 0.273}, "Rh1": {"Vzz_1e21_V_per_m2": -6.48, "asymmetry": 0.35}, "Rh2": {"Vzz_1e21_V_per_m2": -8.77, "asymmetry": 0.24}, "Ga1": {"Vzz_1e21_V_per_m2": -8.16, "asymmetry": 0.0, "Vzz_axis": "along c", "isotope": "69Ga", "quadrupole_coupling_size_MHz": 33.8, "highest_NQR_line_MHz": 16.9}, "Ga2": {"Vzz_1e21_V_per_m2": -9.64, "asymmetry": 0.0, "Vzz_axis": "along c", "isotope": "69Ga", "quadrupole_coupling_size_MHz": 39.8, "highest_NQR_line_MHz": 19.9}, "Ga3": {"Vzz_1e21_V_per_m2": -10.0, "asymmetry": 0.0, "Vzz_axis": "along c", "isotope": "69Ga", "quadrupole_coupling_size_MHz": 41.3, "highest_NQR_line_MHz": 20.7}}}, "structure": {"cell": {"a": 5.555, "c": 34.845}, "sites": [["Ca", "6c", 0, 0, 0.3535], ["Ca", "6c", 0, 0, 0.4502], ["Rh", "9d", 0.5, 0, 0.5], ["Rh", "18h", 0.165, 0.835, 0.7234], ["Ga", "3a", 0, 0, 0], ["Ga", "6c", 0, 0, 0.1108], ["Ga", "6c", 0, 0, 0.2219]], "relaxed_in": "r²SCAN", "starting_structure": "a guess, made by putting other elements into another crystal's structure, and relaxing or resizing it with learned potentials"}, "ground_state": {"method": "r²SCAN", "program": "dft", "energy_above_hull_meV_per_atom": 0, "magnetic_order": "none"}, "notes_on_the_results": {"notes": ["By Löwdin's projections, Ga1's p orbital along the axis of Vzz holds 0.83 electrons, and the two across it 0.75 each on average; Ga2's p orbital along the axis of Vzz holds 0.81 electrons, and the two across it 0.67 each on average; Ga3's p orbital along the axis of Vzz holds 0.85 electrons, and the two across it 0.70 each on average. These counts move charge from anions to cations, so they compare only between sites with like neighbours, and to about 0.03 electron. In our tests an imbalance of under 0.2 electron followed the gradient poorly.", "At Ca1, Ca2, Rh1 and Rh2, a coarser mesh of k-points may change the gradient by up to a quarter, or by 0.04 × 10²¹ V/m² where it is small."]}, "run_times": {"this_property": ["r²SCAN single point with electric field gradients, 2 runs (18 atoms): 12 s (392 k-points) and 19 s (722 k-points) on 16 vCPUs (AMD EPYC).", "r²SCAN single point (18 atoms, 392 k-points): 21 s on 16 vCPUs (AMD EPYC).", "Together these used 14 vCPU-minutes."]}}